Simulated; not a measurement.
{"material": "amorphous Hf₀.₆Zn₀.₄O₀.₉₇N₀.₄₂ on Si", "family": "amorphous insulators on silicon, germanium and other cubic channels", "design": {"channel": "Si", "host": "Hf", "guest": "Zn", "share": 0.4, "nitrogen": 0.3}, "what": "one periodic stack of amorphous Hf₀.₆Zn₀.₄O₀.₉₇N₀.₄₂ and Si(001), with two interfaces", "formula": "Hf32Zn21N26O62Si88", "method": "A stack is periodic, with two abrupt interfaces on Si(001), and has no native oxide, interlayer, hydrogen or fixed charge. The insulator has just enough extra anions to take the electrons of the faces' cut bonds. The insulator was melted and quenched between the faces by the learned potential PET-MAD, with every mass set to 25 u, under restraints that keep the channel whole, its back bonds free of anions, the anions apart and the film unpolarised. Then r²SCAN relaxed it for up to about eight steps at one k-point, with the channel's inner planes held, and lined up the two sides by the potentials at their atoms. The insulator's edges are medians over 6 cells of the glass alone, which PET-MAD quenched and r²SCAN relaxed. They are from PBE0 with 1/ε∞ of exact exchange, in one snapshot of PET-MAD's zero-point and 300 K vibrations. The channel's edges are HSE06's at r²SCAN's lattice, with the valence edge raised as spin–orbit coupling raises r²SCAN's. The code is our DFT code, but for the channel's lattice and spin–orbit shift and the glass's ε∞, which are VASP's.", "check_against_measurements": {"summary": "This method failed its check, against internal photoemission from one group on 12 channels and photoemission from seven groups on silicon. Between channels, a change in the insulator's conduction edge over the channel's valence edge was 0.68 eV off (root mean square), where 0.5 was allowed and predicting no change gives 0.70. A change of insulator was 0.69 eV off for electrons, against 0.64, and 0.87 for holes, against 0.92. Without silica, both were about twice as far off as predicting no change. Against internal photoemission, the conduction edges of insulators other than silica lay 0.5 eV too low on silicon, on average, and 0.5 eV too high on germanium. Barriers for holes were 0.7 eV too high on average, and Al₂O₃'s and HfO₂'s on silicon 0.9 to 2.3 eV too high. Nine of the alloy channels weren't compared, SiGe among them. The channel's gap, which the barrier for electrons subtracts, is unchecked, as are the density, the permittivity and the bonds.", "properties": {}}, "caveats": ["The potential feels no long-range field, and it sets where the ions near the interface end up, and so the interface's dipole. Melting eight pairs again in r²SCAN moved their mean barriers by up to 0.7 eV, and the standard errors leave that out.", "A stack has a gap if r²SCAN gives it over 0.3 eV at its one k-point. The others are averaged in, and the mean is unsound if they are the majority.", "By our own rule, a cell is partly crystallised if its cations' strongest Bragg peak is over half a perfect crystal's. Glassy ones have 0.15 to 0.4 of it, and some lie between.", "The hybrid's gaps of these glasses can miss those of real films by about 2 eV either way. Silica's is 9.9 eV against a measured 8.9 (Afanas'ev and Stesmans, 2000)."], "against_photoemission": "This very pair wasn't compared. In the check's HfO₂ on Si, the insulator's conduction edge over the channel's valence edge is 0.65 eV below the median of 3 series of measurements (whose values span 0.1 eV), and the barrier for holes is 1.12 eV above the median of 6 series of measurements (whose values span 0.6 eV). In the check's Hf₀.₇Si₀.₃O₂ on Si, the insulator's conduction edge over the channel's valence edge is 0.37 eV below the median of 2 series of measurements (whose values span 0.5 eV), and the barrier for holes is 1.20 eV above the median of 2 series of measurements (whose values span 0.6 eV). In the check's Hf₀.₉Si₀.₁O₂ on Si, the insulator's conduction edge over the channel's valence edge is 0.25 eV below one group's measured value, and the barrier for holes is 0.63 eV above one group's measured value. Nitrogen moves the valence edge, and this design may miss by another amount.", "this_stack": {"electron_barrier_ev": 0.367, "hole_barrier_ev": 2.377, "r2scan_gap_at_one_k_point_ev": 0.908}, "mean_of_all_stacks": {"electron_barrier_ev": 0.796, "hole_barrier_ev": 1.948, "percent_with_a_gap": 60.0}, "partly_crystallised": false, "strongest_bragg_peak_of_the_cations": 0.239, "mean_atom_of_the_channel_faces": {"bonds_to_insulator_anions": 2.0, "bonds_to_insulator_cations": 0.125, "bonds_along_the_face": 0.0, "share_with_under_four_bonds": 0.0}, "largest_force_left_ev_angstrom": 0.078, "quench_ps": 13.8, "structure_from_learned_potential": {"lattice_angstrom": [[10.88, 0.0, 0.0], [0.0, 10.88, 0.0], [0.0, 0.0, 32.225]], "sites_fractional": [["Si", 0.0489, 0.0441, 0.4214], ["Si", 0.246, 0.2537, 0.4153], ["Si", 0.9792, 0.4594, 0.4237], ["Si", 0.2462, 0.762, 0.4242], ["Si", 0.468, 0.9564, 0.4194], ["Si", 0.7665, 0.2492, 0.4242], ["Si", 0.4451, 0.4519, 0.4366], ["Si", 0.7449, 0.7615, 0.4265], ["Si", 0.1151, 0.371, 0.3747], ["Si", 0.3782, 0.1203, 0.38], ["Si", 0.1302, 0.8838, 0.3789], ["Si", 0.3636, 0.6094, 0.387], ["Si", 0.6138, 0.3704, 0.3886], ["Si", 0.8791, 0.1193, 0.3809], ["Si", 0.6181, 0.8629, 0.3782], ["Si", 0.8807, 0.6298, 0.3862], ["Si", 0.9929, 0.2435, 0.3353], ["Si", 0.2535, 0.0022, 0.3361], ["Si", 0.0007, 0.7505, 0.3395], ["Si", 0.2466, 0.4997, 0.3379], ["Si", 0.5041, 0.2499, 0.3395], ["Si", 0.7475, 0.9957, 0.3389], ["Si", 0.4897, 0.7354, 0.3393], ["Si", 0.7453, 0.5025, 0.3432], ["Si", 0.125, 0.125, 0.2954], ["Si", 0.375, 0.375, 0.2954], ["Si", 0.125, 0.625, 0.2954], ["Si", 0.375, 0.875, 0.2954], ["Si", 0.625, 0.125, 0.2954], ["Si", 0.875, 0.375, 0.2954], ["Si", 0.625, 0.625, 0.2954], ["Si", 0.875, 0.875, 0.2954], ["Si", 0.0, 0.0, 0.2532], ["Si", 0.25, 0.25, 0.2532], ["Si", 0.0, 0.5, 0.2532], ["Si", 0.25, 0.75, 0.2532], ["Si", 0.5, 0.0, 0.2532], ["Si", 0.75, 0.25, 0.2532], ["Si", 0.5, 0.5, 0.2532], ["Si", 0.75, 0.75, 0.2532], ["Si", 0.125, 0.375, 0.211], ["Si", 0.375, 0.125, 0.211], ["Si", 0.125, 0.875, 0.211], ["Si", 0.375, 0.625, 0.211], ["Si", 0.625, 0.375, 0.211], ["Si", 0.875, 0.125, 0.211], ["Si", 0.625, 0.875, 0.211], ["Si", 0.875, 0.625, 0.211], ["Si", 0.0, 0.25, 0.1688], ["Si", 0.25, 0.0, 0.1688], ["Si", 0.0, 0.75, 0.1688], ["Si", 0.25, 0.5, 0.1688], ["Si", 0.5, 0.25, 0.1688], ["Si", 0.75, 0.0, 0.1688], ["Si", 0.5, 0.75, 0.1688], ["Si", 0.75, 0.5, 0.1688], ["Si", 0.125, 0.125, 0.1266], ["Si", 0.375, 0.375, 0.1266], ["Si", 0.125, 0.625, 0.1266], ["Si", 0.375, 0.875, 0.1266], ["Si", 0.625, 0.125, 0.1266], ["Si", 0.875, 0.375, 0.1266], ["Si", 0.625, 0.625, 0.1266], ["Si", 0.875, 0.875, 0.1266], ["Si", 0.992, 0.006, 0.0851], ["Si", 0.2532, 0.2477, 0.0846], ["Si", 0.9967, 0.5024, 0.0832], ["Si", 0.2494, 0.7502, 0.0834], ["Si", 0.5034, 0.9955, 0.0825], ["Si", 0.7505, 0.2493, 0.0822], ["Si", 0.5024, 0.5004, 0.0834], ["Si", 0.7474, 0.7465, 0.0831], ["Si", 0.1216, 0.3708, 0.0439], ["Si", 0.3769, 0.1203, 0.0413], ["Si", 0.1119, 0.8751, 0.0457], ["Si", 0.3823, 0.6303, 0.0403], ["Si", 0.6293, 0.377, 0.0392], ["Si", 0.8723, 0.1253, 0.0377], ["Si", 0.6229, 0.8651, 0.0381], ["Si", 0.8665, 0.6197, 0.0387], ["Si", 0.024, 0.2329, 0.9976], ["Si", 0.219, 0.0153, 0.0056], ["Si", 0.9737, 0.769, 0.001], ["Si", 0.2738, 0.4744, 0.0075], ["Si", 0.4875, 0.2647, 0.9997], ["Si", 0.7669, 0.9719, 0.997], ["Si", 0.5192, 0.7257, 0.9898], ["Si", 0.7319, 0.5113, 0.9908], ["N", 0.8533, 0.5391, 0.7943], ["Hf", 0.6915, 0.8852, 0.7529], ["O", 0.1074, 0.7587, 0.7875], ["Zn", 0.1838, 0.8607, 0.5538], ["O", 0.558, 0.9045, 0.7069], ["O", 0.4771, 0.5072, 0.4826], ["Hf", 0.8584, 0.6558, 0.6334], ["Hf", 0.4218, 0.8062, 0.671], ["O", 0.3855, 0.4697, 0.7723], ["O", 0.6262, 0.617, 0.9787], ["O", 0.8655, 0.7902, 0.7396], ["N", 0.2511, 0.4985, 0.6267], ["O", 0.0123, 0.9904, 0.466], ["O", 0.6881, 0.6463, 0.4531], ["N", 0.5001, 0.5803, 0.588], ["O", 0.0376, 0.6936, 0.9634], ["Hf", 0.6649, 0.0258, 0.5016], ["O", 0.273, 0.9232, 0.9709], ["Hf", 0.1742, 0.62, 0.6716], ["Hf", 0.1875, 0.068, 0.6683], ["N", 0.7219, 0.4684, 0.5302], ["Hf", 0.3399, 0.8827, 0.9168], ["Zn", 0.4871, 0.8694, 0.8237], ["O", 0.7753, 0.8672, 0.4637], ["Hf", 0.141, 0.6202, 0.9192], ["N", 0.9429, 0.7956, 0.8446], ["N", 0.9482, 0.4848, 0.6164], ["O", 0.7761, 0.4503, 0.9459], ["N", 0.1612, 0.4461, 0.7024], ["O", 0.1224, 0.2455, 0.6535], ["N", 0.2819, 0.1793, 0.7123], ["O", 0.2529, 0.2694, 0.8959], ["N", 0.7877, 0.9515, 0.8037], ["O", 0.608, 0.9821, 0.8623], ["N", 0.0757, 0.9753, 0.7302], ["Hf", 0.668, 0.9939, 0.6565], ["O", 0.1279, 0.4963, 0.803], ["Hf", 0.8943, 0.973, 0.5987], ["Zn", 0.7278, 0.329, 0.4998], ["Zn", 0.0555, 0.8986, 0.879], ["N", 0.1301, 0.1254, 0.9847], ["Hf", 0.4692, 0.619, 0.7495], ["Zn", 0.0862, 0.6227, 0.5012], ["Hf", 0.606, 0.3094, 0.7074], ["O", 0.7607, 0.0902, 0.6164], ["Zn", 0.5956, 0.7427, 0.5859], ["O", 0.5429, 0.0602, 0.5458], ["O", 0.3493, 0.9219, 0.8541], ["Zn", 0.6672, 0.3587, 0.906], ["Hf", 0.7757, 0.5824, 0.7327], ["O", 0.6904, 0.0217, 0.9567], ["O", 0.7865, 0.2958, 0.6958], ["N", 0.0209, 0.5398, 0.8809], ["O", 0.1706, 0.7406, 0.4663], ["O", 0.6643, 0.7181, 0.8644], ["Hf", 0.7403, 0.656, 0.5124], ["O", 0.9187, 0.6943, 0.5045], ["Zn", 0.2388, 0.4361, 0.492], ["Hf", 0.5898, 0.1006, 0.9133], ["Hf", 0.9853, 0.36, 0.6896], ["O", 0.7265, 0.5944, 0.6683], ["Hf", 0.3105, 0.1034, 0.8533], ["N", 0.2801, 0.6806, 0.7198], ["O", 0.2837, 0.7423, 0.6332], ["N", 0.7089, 0.2077, 0.8769], ["Hf", 0.3671, 0.3988, 0.9203], ["N", 0.9788, 0.3024, 0.8574], ["Zn", 0.7271, 0.6185, 0.8236], ["Zn", 0.5436, 0.5349, 0.645], ["Hf", 0.777, 0.8783, 0.861], ["O", 0.5579, 0.1331, 0.6841], ["Hf", 0.1486, 0.3813, 0.8518], ["Hf", 0.4355, 0.0686, 0.7312], ["Zn", 0.8491, 0.1635, 0.7368], ["O", 0.1468, 0.1532, 0.4353], ["O", 0.3192, 0.9338, 0.7025], ["N", 0.4132, 0.759, 0.7858], ["Hf", 0.143, 0.1407, 0.7629], ["N", 0.0007, 0.2637, 0.7448], ["O", 0.5046, 0.6552, 0.6883], ["Zn", 0.1012, 0.4799, 0.5868], ["O", 0.6268, 0.4749, 0.7386], ["Hf", 0.9486, 0.8879, 0.6897], ["Zn", 0.4131, 0.3232, 0.7997], ["Zn", 0.1221, 0.1607, 0.9265], ["Zn", 0.2191, 0.5143, 0.7537], ["Hf", 0.6159, 0.1413, 0.8169], ["O", 0.2423, 0.5088, 0.9584], ["N", 0.7209, 0.184, 0.4713], ["O", 0.8725, 0.8701, 0.9823], ["O", 0.6036, 0.7798, 0.5245], ["Zn", 0.9182, 0.3638, 0.792], ["N", 0.0253, 0.891, 0.5604], ["O", 0.3702, 0.8477, 0.4391], ["N", 0.3241, 0.3508, 0.4484], ["O", 0.8659, 0.3623, 0.4366], ["O", 0.2712, 0.5051, 0.8821], ["N", 0.3476, 0.8236, 0.5503], ["Zn", 0.5564, 0.6472, 0.9067], ["O", 0.5249, 0.9779, 0.4656], ["O", 0.7837, 0.2119, 0.7944], ["Hf", 0.2766, 0.3484, 0.6684], ["O", 0.8077, 0.9718, 0.5383], ["O", 0.3775, 0.3703, 0.9877], ["Zn", 0.9279, 0.4045, 0.9101], ["N", 0.5352, 0.8813, 0.6227], ["O", 0.5274, 0.4717, 0.9021], ["O", 0.2995, 0.0254, 0.7809], ["N", 0.8162, 0.8578, 0.6413], ["O", 0.1905, 0.7798, 0.8977], ["O", 0.0231, 0.0618, 0.8095], ["O", 0.554, 0.9976, 0.7797], ["O", 0.3005, 0.0442, 0.6201], ["O", 0.9963, 0.2904, 0.951], ["Zn", 0.54, 0.4951, 0.5374], ["O", 0.6515, 0.7031, 0.7643], ["Zn", 0.8324, 0.4593, 0.5747], ["Hf", 0.0031, 0.6239, 0.8236], ["O", 0.0587, 0.481, 0.4653], ["O", 0.5297, 0.2519, 0.9498], ["Hf", 0.2605, 0.8291, 0.7601], ["O", 0.8835, 0.0057, 0.8879], ["N", 0.2011, 0.5379, 0.5396], ["O", 0.7694, 0.6772, 0.5794], ["O", 0.0195, 0.7274, 0.665], ["O", 0.474, 0.384, 0.6712], ["O", 0.9301, 0.5234, 0.7079], ["Hf", 0.9377, 0.8803, 0.5053], ["Hf", 0.4258, 0.9707, 0.5819], ["N", 0.4639, 0.2126, 0.8423], ["N", 0.4689, 0.763, 0.9408], ["O", 0.5331, 0.2262, 0.7587], ["Hf", 0.881, 0.1518, 0.8482], ["O", 0.4088, 0.0603, 0.9123], ["O", 0.1592, 0.0376, 0.8871], ["Zn", 0.4426, 0.821, 0.4986], ["Hf", 0.3203, 0.6255, 0.583], ["Hf", 0.9714, 0.8974, 0.787], ["O", 0.7889, 0.0069, 0.7116], ["O", 0.2184, 0.2435, 0.8127], ["O", 0.0206, 0.0083, 0.6454]]}, "structure_after_r2scan": {"lattice_angstrom": [[10.88, 0.0, 0.0], [0.0, 10.88, 0.0], [0.0, 0.0, 32.225]], "sites_fractional": [["Si", 0.0524, 0.0505, 0.4203], ["Si", 0.2486, 0.2598, 0.4145], ["Si", 0.9835, 0.4678, 0.4234], ["Si", 0.2511, 0.7702, 0.4237], ["Si", 0.4724, 0.9637, 0.4185], ["Si", 0.7719, 0.2586, 0.4232], ["Si", 0.451, 0.4556, 0.4361], ["Si", 0.7494, 0.7694, 0.4262], ["Si", 0.1164, 0.3764, 0.3745], ["Si", 0.38, 0.1254, 0.3796], ["Si", 0.1323, 0.8885, 0.3787], ["Si", 0.3656, 0.6131, 0.388], ["Si", 0.6162, 0.3737, 0.3882], ["Si", 0.8819, 0.1244, 0.3808], ["Si", 0.62, 0.8666, 0.3779], ["Si", 0.8838, 0.6365, 0.3865], ["Si", 0.996, 0.2468, 0.3351], ["Si", 0.2561, 0.0049, 0.3358], ["Si", 0.0034, 0.7535, 0.3392], ["Si", 0.2495, 0.503, 0.3378], ["Si", 0.5067, 0.2523, 0.3389], ["Si", 0.7505, 0.9987, 0.3387], ["Si", 0.491, 0.7374, 0.3393], ["Si", 0.7479, 0.5053, 0.3431], ["Si", 0.125, 0.125, 0.2954], ["Si", 0.375, 0.375, 0.2954], ["Si", 0.125, 0.625, 0.2954], ["Si", 0.375, 0.875, 0.2954], ["Si", 0.625, 0.125, 0.2954], ["Si", 0.875, 0.375, 0.2954], ["Si", 0.625, 0.625, 0.2954], ["Si", 0.875, 0.875, 0.2954], ["Si", 0.0, 0.0, 0.2532], ["Si", 0.25, 0.25, 0.2532], ["Si", 0.0, 0.5, 0.2532], ["Si", 0.25, 0.75, 0.2532], ["Si", 0.5, 0.0, 0.2532], ["Si", 0.75, 0.25, 0.2532], ["Si", 0.5, 0.5, 0.2532], ["Si", 0.75, 0.75, 0.2532], ["Si", 0.125, 0.375, 0.211], ["Si", 0.375, 0.125, 0.211], ["Si", 0.125, 0.875, 0.211], ["Si", 0.375, 0.625, 0.211], ["Si", 0.625, 0.375, 0.211], ["Si", 0.875, 0.125, 0.211], ["Si", 0.625, 0.875, 0.211], ["Si", 0.875, 0.625, 0.211], ["Si", 0.0, 0.25, 0.1688], ["Si", 0.25, 0.0, 0.1688], ["Si", 0.0, 0.75, 0.1688], ["Si", 0.25, 0.5, 0.1688], ["Si", 0.5, 0.25, 0.1688], ["Si", 0.75, 0.0, 0.1688], ["Si", 0.5, 0.75, 0.1688], ["Si", 0.75, 0.5, 0.1688], ["Si", 0.125, 0.125, 0.1266], ["Si", 0.375, 0.375, 0.1266], ["Si", 0.125, 0.625, 0.1266], ["Si", 0.375, 0.875, 0.1266], ["Si", 0.625, 0.125, 0.1266], ["Si", 0.875, 0.375, 0.1266], ["Si", 0.625, 0.625, 0.1266], ["Si", 0.875, 0.875, 0.1266], ["Si", 0.9934, 0.0056, 0.0847], ["Si", 0.2539, 0.2485, 0.0843], ["Si", 0.9983, 0.5023, 0.0835], ["Si", 0.2499, 0.7507, 0.0836], ["Si", 0.5037, 0.9968, 0.0827], ["Si", 0.7518, 0.2492, 0.0823], ["Si", 0.5032, 0.501, 0.0837], ["Si", 0.7481, 0.747, 0.0831], ["Si", 0.1236, 0.3736, 0.0433], ["Si", 0.38, 0.1227, 0.0407], ["Si", 0.1171, 0.8776, 0.0451], ["Si", 0.3848, 0.6329, 0.0405], ["Si", 0.6337, 0.3811, 0.0397], ["Si", 0.8748, 0.1283, 0.0371], ["Si", 0.6256, 0.8695, 0.0383], ["Si", 0.872, 0.623, 0.0392], ["Si", 0.0266, 0.2369, 0.9971], ["Si", 0.2227, 0.0192, 0.0048], ["Si", 0.9782, 0.7728, 0.0013], ["Si", 0.2775, 0.4774, 0.0078], ["Si", 0.4923, 0.2701, 0.0005], ["Si", 0.771, 0.974, 0.997], ["Si", 0.5238, 0.7299, 0.991], ["Si", 0.7371, 0.5175, 0.992], ["N", 0.8711, 0.5545, 0.7945], ["Hf", 0.7069, 0.9046, 0.7517], ["O", 0.1252, 0.7775, 0.7877], ["Zn", 0.198, 0.8723, 0.5501], ["O", 0.575, 0.9225, 0.7051], ["O", 0.489, 0.5056, 0.4824], ["Hf", 0.8727, 0.6717, 0.6334], ["Hf", 0.4387, 0.8244, 0.67], ["O", 0.4031, 0.4903, 0.7728], ["O", 0.6322, 0.6232, 0.9788], ["O", 0.8826, 0.8093, 0.7386], ["N", 0.2631, 0.5164, 0.6261], ["O", 0.0186, 0.9988, 0.4656], ["O", 0.6961, 0.6558, 0.4543], ["N", 0.5121, 0.5945, 0.5871], ["O", 0.0449, 0.7018, 0.9631], ["Hf", 0.6781, 0.0311, 0.4989], ["O", 0.2768, 0.9329, 0.9683], ["Hf", 0.1898, 0.6401, 0.6714], ["Hf", 0.204, 0.0863, 0.6667], ["N", 0.7314, 0.4725, 0.5323], ["Hf", 0.3516, 0.8914, 0.916], ["Zn", 0.5008, 0.8903, 0.8229], ["O", 0.7828, 0.8801, 0.4619], ["Hf", 0.1536, 0.6336, 0.9198], ["N", 0.9562, 0.8096, 0.8436], ["N", 0.9613, 0.496, 0.6178], ["O", 0.785, 0.4598, 0.9469], ["N", 0.177, 0.4664, 0.7021], ["O", 0.1369, 0.2649, 0.6527], ["N", 0.2971, 0.1978, 0.7112], ["O", 0.2652, 0.2819, 0.8956], ["N", 0.8015, 0.9659, 0.8037], ["O", 0.6195, 0.9938, 0.8609], ["N", 0.0941, 0.9904, 0.7292], ["Hf", 0.6851, 0.0115, 0.655], ["O", 0.1462, 0.512, 0.8029], ["Hf", 0.9103, 0.9882, 0.597], ["Zn", 0.737, 0.3334, 0.501], ["Zn", 0.0669, 0.9141, 0.8788], ["N", 0.1321, 0.129, 0.9846], ["Hf", 0.4867, 0.6384, 0.7486], ["Zn", 0.0937, 0.6311, 0.5005], ["Hf", 0.6205, 0.3289, 0.7071], ["O", 0.7793, 0.1082, 0.6155], ["Zn", 0.6084, 0.7586, 0.585], ["O", 0.5577, 0.0689, 0.5441], ["O", 0.3569, 0.9328, 0.8527], ["Zn", 0.6775, 0.3677, 0.9073], ["Hf", 0.7909, 0.6013, 0.7335], ["O", 0.6982, 0.022, 0.9552], ["O", 0.8014, 0.3179, 0.6954], ["N", 0.0355, 0.5524, 0.8804], ["O", 0.1753, 0.7527, 0.4664], ["O", 0.686, 0.7249, 0.8674], ["Hf", 0.7493, 0.6588, 0.5131], ["O", 0.9245, 0.7011, 0.5038], ["Zn", 0.2428, 0.4456, 0.4904], ["Hf", 0.6007, 0.1098, 0.9132], ["Hf", 0.9994, 0.3819, 0.6882], ["O", 0.7413, 0.6107, 0.6684], ["Hf", 0.3226, 0.1156, 0.8523], ["N", 0.2971, 0.7001, 0.7194], ["O", 0.3009, 0.7575, 0.6326], ["N", 0.7209, 0.2189, 0.8769], ["Hf", 0.3769, 0.4106, 0.9208], ["N", 0.9915, 0.3189, 0.8559], ["Zn", 0.7534, 0.622, 0.8293], ["Zn", 0.5607, 0.5522, 0.6439], ["Hf", 0.791, 0.8911, 0.8611], ["O", 0.5756, 0.1524, 0.6836], ["Hf", 0.1631, 0.3954, 0.8516], ["Hf", 0.4524, 0.0878, 0.7299], ["Zn", 0.8632, 0.1851, 0.7359], ["O", 0.1501, 0.1593, 0.4345], ["O", 0.3357, 0.9534, 0.7008], ["N", 0.4316, 0.7836, 0.7829], ["Hf", 0.1568, 0.1598, 0.7617], ["N", 0.0157, 0.2828, 0.7437], ["O", 0.5174, 0.6713, 0.6869], ["Zn", 0.1134, 0.494, 0.5867], ["O", 0.6426, 0.4936, 0.7391], ["Hf", 0.9654, 0.9067, 0.6885], ["Zn", 0.4279, 0.3416, 0.8001], ["Zn", 0.1367, 0.1717, 0.927], ["Zn", 0.2372, 0.5352, 0.7533], ["Hf", 0.6303, 0.1594, 0.8168], ["O", 0.2488, 0.5167, 0.9587], ["N", 0.7299, 0.1909, 0.4704], ["O", 0.8762, 0.8722, 0.9822], ["O", 0.6176, 0.7897, 0.5237], ["Zn", 0.9347, 0.3783, 0.7923], ["N", 0.0389, 0.8991, 0.559], ["O", 0.3754, 0.8554, 0.4384], ["N", 0.3278, 0.3572, 0.4474], ["O", 0.8703, 0.3714, 0.4369], ["O", 0.2837, 0.5186, 0.8826], ["N", 0.3627, 0.8364, 0.5496], ["Zn", 0.5723, 0.6563, 0.909], ["O", 0.5318, 0.9876, 0.4645], ["O", 0.7983, 0.2286, 0.7941], ["Hf", 0.2902, 0.3673, 0.6681], ["O", 0.821, 0.9824, 0.5376], ["O", 0.3815, 0.3737, 0.9879], ["Zn", 0.9424, 0.4182, 0.9109], ["N", 0.5497, 0.8981, 0.6215], ["O", 0.5383, 0.4806, 0.9034], ["O", 0.316, 0.0454, 0.78], ["N", 0.8316, 0.8753, 0.6401], ["O", 0.1997, 0.7921, 0.8968], ["O", 0.0358, 0.0785, 0.8076], ["O", 0.5716, 0.0182, 0.7779], ["O", 0.3181, 0.065, 0.619], ["O", 0.003, 0.2966, 0.9503], ["Zn", 0.5482, 0.5014, 0.5375], ["O", 0.6671, 0.724, 0.7611], ["Zn", 0.8431, 0.4672, 0.5767], ["Hf", 0.0226, 0.6399, 0.8236], ["O", 0.0642, 0.4879, 0.4652], ["O", 0.5395, 0.256, 0.9511], ["Hf", 0.2747, 0.8508, 0.7589], ["O", 0.897, 0.0192, 0.8875], ["N", 0.2123, 0.5491, 0.5387], ["O", 0.7826, 0.6866, 0.5799], ["O", 0.0351, 0.7459, 0.6638], ["O", 0.4885, 0.4027, 0.6711], ["O", 0.9462, 0.545, 0.7075], ["Hf", 0.9465, 0.887, 0.5042], ["Hf", 0.4393, 0.9862, 0.5802], ["N", 0.4767, 0.2271, 0.8421], ["N", 0.4747, 0.7694, 0.9417], ["O", 0.5467, 0.2467, 0.7581], ["Hf", 0.8957, 0.1664, 0.848], ["O", 0.421, 0.0684, 0.9108], ["O", 0.1675, 0.0564, 0.8843], ["Zn", 0.4565, 0.8332, 0.4976], ["Hf", 0.3332, 0.6399, 0.5817], ["Hf", 0.9848, 0.9124, 0.7865], ["O", 0.8063, 0.0251, 0.7104], ["O", 0.2319, 0.2598, 0.8118], ["O", 0.038, 0.0246, 0.6438]]}, "definitions": "The barrier for holes is the channel's valence edge less the insulator's, and that for electrons is the insulator's conduction edge less the channel's. By our own rule, the glass's valence edge passes over one filled level for every 20 anions, which in oxides usually puts it 0.2 to 0.7 eV under the highest, and with nitrogen can put it further. Its conduction edge passes over up to as many empty levels that are spread over fewer than ten atoms.", "run_times": ["r²SCAN and HSE06 on the channel's crystal in our DFT code (8 atoms): 26 s on 16 vCPUs (Intel Xeon).", "melt, quench and vibrations of the glass with PET-MAD, 6 runs (115 atoms): 2,425 to 2,630 s each on 4 vCPUs (AMD EPYC).", "r²SCAN relaxation of the glass in our DFT code, 6 runs (115 atoms): 299 to 652 s each on 16 vCPUs (AMD EPYC, Intel Xeon).", "levels of the glass in our DFT code, once with HSE06 and twice with dielectric-dependent PBE0, 6 runs (115 atoms): 598 to 2,088 s each on 16 vCPUs (AMD EPYC, Intel Xeon).", "melt and quench of the insulator on the channel with PET-MAD, 10 runs (229 atoms): 528 to 1,390 s each on 16 vCPUs (AMD EPYC, Intel Xeon).", "r²SCAN relaxation of the stack in our DFT code, 10 runs (229 atoms): 184 to 527 s each on 16 vCPUs (AMD EPYC, Intel Xeon)."]}